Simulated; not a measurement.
{"formula": "Sr5Bi3F", "space_group": "I4/mcm", "property": "lattice thermal conductivity", "of": {"temperature_K": 600}, "method": {"name": "the phonons' Boltzmann equation with three-phonon, four-phonon and isotope scattering, and wave-like tunnelling between branches, on forces from r²SCAN+rVV10", "program": "The DFT code, phono3py 4.13 and FourPhonon 1.3, with our own scripts for the force constants", "known_error": "In our tests near 300 K, some in PBEsol, crystals that were too anharmonic for this method or had imaginary modes came out at 0.3 to 4 times the measured value."}, "notes": ["The crystal is taken as perfectly ordered, and any mixing of its elements on one kind of site, as in a solid solution, would usually lower the conductivity, and greatly if their masses differ widely.", "An element's sites are numbered in the order in which the structure lists them.", "Wavevectors q are in the reciprocal axes of the conventional cell.", "The vibrations are calculated without spin–orbit coupling, which can shift them with such heavy atoms.", "The remaining notes are on the crystal's structure and ground state.", "Without spin–orbit coupling, the gap in r²SCAN+rVV10 of a compound of Pb, Bi or Po can be far wider than the real one, as it is in PbTe and Bi₂Te₃.", "With spin–orbit coupling a gap in r²SCAN+rVV10 is usually too narrow, so it needn't be nearer the real one than the gap without."], "caution": "Some of these results are doubtful; see the notes after them.", "structure": {"cell": {"a": 9.078, "c": 14.72}, "sites": [["Sr", "4c", 0, 0, 0], ["Sr", "16l", 0.1485, 0.6485, 0.1421], ["Bi", "4a", 0, 0, 0.25], ["Bi", "8h", 0.3449, 0.8449, 0], ["F", "4b", 0, 0.5, 0.25]], "relaxed_in": "r²SCAN+rVV10", "starting_structure": "a guess, made by putting other elements into another crystal's structure, and relaxing or resizing it with learned potentials"}, "values": {"conductivity_W_per_m_K": null}, "ground_state": {"method": "r²SCAN+rVV10", "program": "dft", "energy_above_hull_meV_per_atom": 0, "magnetic_order": "none"}, "notes_on_the_results": {"notes": ["The conductivity isn't settled, since at 600 K the calculated widths of its phonons are on average 8.1% of their frequencies, and we trust this perturbation theory only up to 8%. Without four-phonon scattering, whose calculated rates are unsure once they are so high, the mean width would be 4.0%. The fitted force constants give no imaginary phonon.", "The solution itself came to 0.43 W/(m K), as a mean over directions. That and the figures below may be far off, and count as no values. In our tests, crystals that were too anharmonic mostly came out at 0.4 to 0.9 times their measured conductivities, but CuI at 4 times. The force constants were fitted to the forces in 66 randomly displaced supercells, with Born charges found by perturbation theory with r²SCAN.", "By direction, the solution came to 0.41 W/(m K) in the plane of a and b, and 0.46 along c.", "The heat capacity is 1.22 MJ/(m³ K). In displacements as large as classical thermal motion's, the cubic forces are 27% of the harmonic ones. The strongest bonds set that figure, which says little of a loosely held atom. Over all the modes, most of which carry little heat, the phonons' widths are on average 8.1% of their frequencies, and would be 4.0% without four-phonon scattering. Four-phonon collisions make 21% of the scattering of those that carry the heat.", "Half of the heat is carried by phonons below 28 cm⁻¹, and nine tenths below 104, in a spectrum that reaches 281 and whose widest gap runs from 181 to 231. Half is carried by free paths of over 5.8 nm, in modes that hold 0.89% of the heat capacity. Half is carried by phonons that are faster than 1.6 km/s, and half by those that live longer than 3.1 ps. These medians follow whichever modes still carry the heat, so more scattering can raise them.", "By frequency, in steps of 20 cm⁻¹ from zero, the shares of the heat are 30, 34, 10, 9, 6, 5 and 4%, with 2% above 140. By branch, counted from the lowest at each wavevector, the first 6 carry 18, 21, 24, 4, 2 and 1%, and the other 48 together 31%.", "These are the 8 modes with the largest shares of the heat on this mesh of 490 wavevectors, each with its number of equivalent wavevectors, its frequency, speed and lifetime, and their joint share: branch 3 at q = (1/7, 0, 0), ×4, 17 cm⁻¹, 3.1 km/s, 12 ps, 4.9%; branch 2 at q = (1/7, 0, 0), ×4, 12 cm⁻¹, 2.2 km/s, 24 ps, 4.8%; branch 3 at q = (0, 0, 1/5), ×2, 14 cm⁻¹, 3.0 km/s, 24 ps, 3.6%; branch 3 at q = (1/7, 0, 1/5), ×8, 22 cm⁻¹, 3.0 km/s, 5.5 ps, 3.2%; branch 1 at q = (1/7, 0, 1/5), ×8, 12 cm⁻¹, 1.6 km/s, 16 ps, 2.8%; branch 2 at q = (1/7, 0, 1/5), ×8, 15 cm⁻¹, 2.1 km/s, 9.3 ps, 2.6%; branch 3 at q = (1/7, 1/7, 0), ×4, 25 cm⁻¹, 3.1 km/s, 7.8 ps, 2.5%; branch 3 at q = (1/7, 1/7, 1/5), ×8, 28 cm⁻¹, 2.8 km/s, 3.9 ps, 1.8%. The modes nearest Γ also stand for the longer waves that the mesh misses, so their shares, and those of the lowest frequencies, depend on the mesh. The four-phonon rates are sampled at random, so the lifetime and share of a mode that is scattered mostly that way can be far off.", "It would be 20% higher without four-phonon scattering, the same with one isotope of each element, and the same by relaxation times. Tunnelling between modes gives 38% of it, or 0.16 W/(m K), which is left out of the shares of the heat above. Our own correction for the longest sound waves, which phono3py's mesh samples poorly, gives 8% of the conductivity. In grains of 100 nm, whose walls scatter every phonon, it is 0.39 W/(m K), or 91% as much. That includes 0.16 W/(m K) of tunnelling, which was calculated again with the walls' scattering added to the modes' widths. Of the heat in those grains, tunnelling aside, half is carried below 33 cm⁻¹ and nine tenths below 110, and the lowest three branches carry 58%. With tunnelling, the conductivity within such a grain is 0.38 W/(m K) along a, 0.38 along b and 0.42 along c. Tunnelling isn't calculated again for the mean values without four-phonon scattering and with one isotope of each element, but is held at 0.16 W/(m K).", "By the fitted force constants, the lowest optical mode at Γ is 36 cm⁻¹, with 72% of its kinetic energy on Bi (48% on Bi2 and 24% on Bi1) and 26% on Sr (26% on Sr2); and the lowest mode of the waves that double the cell, at the zone-boundary point q = (0, 0, 1), is 28 cm⁻¹, with 83% of its kinetic energy on Sr (48% on Sr2 and 35% on Sr1) and 17% on Bi (17% on Bi1). Under 40 cm⁻¹ the fit can be off by tens of cm⁻¹, and can hide a weak instability. A mode can be low because its atoms are heavy, so these shares needn't show which atom is held most loosely.", "At 600 K its phonons are strongly damped. Heat then also shifts their frequencies, which is left out, and can change the value by a third or more.", "A separate calculation of its harmonic spectrum, by frozen waves, found no imaginary mode at its own wavevectors."]}, "run_times": {"this_property": ["Drawing of randomly displaced supercells: 1 s on 4 vCPUs (AMD EPYC).", "r²SCAN+rVV10 single point, 70 runs: from 23 s (54 atoms, 9 k-points) to 3.3 min (90 atoms, 24 k-points) on 16 vCPUs, summing to 84 min.", "r²SCAN DFPT permittivity and Born charges with their ground state (18 atoms, 75 k-points, further k-points of its own for the field's response): 3.0 min on 16 vCPUs (Intel Xeon).", "phono3py and FourPhonon, phonon Boltzmann transport with three-phonon scattering and randomly sampled four-phonon processes, after a fit of force constants to given forces (18 atoms, 490 three-phonon q-points): 3.3 min on 16 vCPUs (AMD EPYC).", "Together these used 24 vCPU-hours."]}}